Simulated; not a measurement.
{"formula": "LaRu2SnP", "space_group": "P4/nmm", "property": "orbital make-up of the electronic states", "method": {"name": "r²SCAN, with Löwdin's projections of the states", "program": "our DFT code", "known_error": "In our tests on 61 crystals, our DFT code and VASP agreed within 0.05 eV on a centre and 1 point on a share nine times in ten, but another choice of orbitals often changes a share by 10 to 60% of itself, and typically moves a centre by 0.1 eV, or by 0.3 for an early metal's d and 0.7 for a metal's p."}, "notes": ["Our DFT code projects the states on free atoms' orbitals, made orthogonal by Löwdin's method, and our own script averages over energy, so counts and shares are approximate.", "A shell's centre is the mean energy of the middle 80% of its filled states, over all its element's atoms, and its marks are the means around their 10% and 90% points. Its count includes its share of the bonds, so a formally empty shell has one too.", "Energies are from the Fermi level, and states are counted down to −12 eV, or −17 for La 5d, Sn 5s, Sn 5p and P 3p. A shell may have gaps between its marks, so its centre is a mean and needn't be a level. Weight in a distant band can pull a mark far out, and the centre too.", "Densities of states are of both spins, and are converged to about 5%, except beside narrow peaks and in dips. Those at the Fermi level are averaged over about 0.1 eV, so beside a steep edge they take in its tail.", "The rest of the states lies in shells that aren't named, such as most elements' outer s, or in no orbital, as between the atoms. Most metals' empty p shells aren't projected on, so their neighbours' counts and shares take in part of that weight.", "The d shell of La is wide enough to take in part of the neighbours' states, so its weight in the filled states and at the Fermi level can be too high.", "The f shell of La is empty in the free atom, so its count is mixed in from other states, and its weight in the filled states and at the Fermi level depends much on the projection.", "These states are calculated without spin–orbit coupling, which would split Sn 5p."], "structure": {"origin_choice": 2, "cell": {"a": 4.253, "c": 10.386}, "sites": [["La", "2c", 0.25, 0.25, 0.2356], ["Ru", "2a", 0.75, 0.25, 0], ["Ru", "2c", 0.25, 0.25, 0.664], ["Sn", "2b", 0.75, 0.25, 0.5], ["P", "2c", 0.25, 0.25, 0.8889]], "relaxed_in": "r²SCAN", "starting_structure": "a calculated one from the Open Quantum Materials Database"}, "values": {"filled_shells": {"La 5d": {"electrons_per_atom": 2.1, "centre_eV": -2.73, "lower_mark_eV": null, "upper_mark_eV": -0.4}, "La 4f": {"electrons_per_atom": 0.2, "centre_eV": -1.72, "lower_mark_eV": -4.8, "upper_mark_eV": -0.2}, "Ru 4d": {"electrons_per_atom": 7.5, "centre_eV": -2.35, "lower_mark_eV": -5.2, "upper_mark_eV": -0.8}, "Sn 5s": {"electrons_per_atom": 1.3, "centre_eV": -8.13, "lower_mark_eV": -10.4, "upper_mark_eV": -3.3}, "Sn 5p": {"electrons_per_atom": 2.6, "centre_eV": -3.73, "lower_mark_eV": null, "upper_mark_eV": -0.8}, "P 3p": {"electrons_per_atom": 3.4, "centre_eV": -4.82, "lower_mark_eV": -6.0, "upper_mark_eV": -2.4}}, "states_at_the_fermi_level_per_eV_per_atom": 0.7, "mean_states_per_eV_per_atom_in_ranges_from_the_fermi_level": {"−1.5 to 0 eV": 0.85, "−0.3 to 0 eV": 0.72, "0 to 0.3 eV": 0.62, "0 to 1.5 eV": 0.6}, "shares_at_the_fermi_level_percent": {"Ru 4d": 47, "La 5d": 21, "Sn 5p": 15, "P 3p": 6, "La 4f": 3, "Sn 5s": 2, "the rest": 7}, "states_at_the_fermi_level_per_eV_per_atom_of_its_element": {"La 5d": 0.73, "La 4f": 0.1, "Ru 4d": 0.82, "Sn 5s": 0.064, "Sn 5p": 0.54, "P 3p": 0.2}}, "ground_state": {"method": "r²SCAN", "program": "our DFT code", "energy_above_hull_meV_per_atom": 56, "magnetic_order": "none"}, "notes_on_the_results": {"notes": ["Part of La 5d lies far down, among the s bands, which pull its lower mark down to −7.9 eV, so that isn't given as a value.", "Part of Sn 5p lies far down, among the s bands, which pull its lower mark down to −8.2 eV, so that isn't given as a value.", "Within 1.5 eV of the Fermi level the density of states, per eV and atom and averaged over about 0.1 eV, is highest (1.75) at the lower end of that range. Within 1.5 eV of the Fermi level it is lowest (0.43) at +0.55 eV."]}, "run_times": {"this_property": ["Our DFT code, r²SCAN single point with density of states (10 atoms, 256 k-points, 1,792-point k-mesh for the density of states): 17 s on 16 vCPUs (AMD EPYC)."]}}